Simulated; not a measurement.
{"formula": "Na3Ag3HgCl8", "space_group": "R-3m", "property": "Bader charges", "method": {"name": "r²SCAN, with Bader's analysis of the density", "program": "our DFT code", "known_error": "In our tests on over 100 crystals, our DFT code's and VASP's mean charges of an element differed by 0.01 e in the median, and by about 0.3 e at most, in perchlorates, where our DFT code's match a calculation with all the electrons."}, "notes": ["Sites are numbered by element in the order of the structure's list, and are given only where an element's atoms differ by 0.05 e or more.", "A Bader charge is not an oxidation state: in a salt it's usually smaller, and in an alloy it also counts how the atoms share the space.", "Our own script averages the atoms' charges, and gives any maximum of the density on a bond between two like atoms of a non-metal or metalloid to those atoms.", "The values leave out spin–orbit coupling.", "The remaining notes are on the crystal's structure and ground state.", "r²SCAN puts Cu's and Ag's filled d levels too high, so such a compound's gap is typically 1 to 2 eV too narrow, and can close."], "structure": {"cell": {"a": 7.943, "c": 19.138}, "sites": [["Na", "9d", 0.5, 0, 0.5], ["Ag", "9e", 0.5, 0, 0], ["Hg", "3b", 0, 0, 0.5], ["Cl", "6c", 0, 0, 0.2498], ["Cl", "18h", 0.1595, 0.8405, 0.5816]], "relaxed_in": "r²SCAN", "starting_structure": "a calculated one from the Alexandria database"}, "values": {"mean_charges_e": {"Na": 0.88, "Ag": 0.63, "Hg": 0.93, "Cl": -0.68}, "charges_of_unlike_sites_e": {"Cl1": -0.75, "Cl2": -0.66}, "mean_basin_volumes_Å3": {"Na": 9.2, "Ag": 19.7, "Hg": 19.4, "Cl": 29.8}}, "ground_state": {"method": "r²SCAN", "program": "our DFT code", "energy_above_hull_meV_per_atom": 11, "magnetic_order": "none"}, "notes_on_the_results": {"notes": ["The remaining notes are on the crystal's structure and ground state.", "The crystal's relaxation began in space group C2/m with 15 atoms in the primitive cell, and ended within 0.03 Å of the higher symmetry of space group R-3m."]}, "run_times": {"this_property": ["Our DFT code, r²SCAN single point with Bader charges (15 atoms, 5×5×5 k-mesh): 33 s on 4 vCPUs (Intel Xeon)."]}}